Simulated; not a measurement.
{"formula": "K3Na2TeO6", "space_group": "C2/m", "property": "relaxed structure and formation energy", "method": {"name": "r²SCAN", "program": "dft", "known_error": "On oxides and halides in our tests, it missed measured formation enthalpies by 0.07 eV per atom and volumes by 1% on average. Its competing phases and elements may have used any of our builds. Put on one zero, their energies agreed within 0.13 meV per atom in nine of ten, but about one magnetic run in fifty ended in another state."}, "notes": ["A learned potential took the relaxation's first steps, and DFT finished it. No distortion of lower symmetry was looked for, except any that an order of spins or orbitals brings, so the crystal may be unstable against one.", "The values with spin–orbit coupling rest on a further run, with no atom moved and the spins started along c. All the others leave it out.", "The hull is built from a list of measured and predicted phases of these elements, in the same method. Most of those were relaxed by a learned potential and then loosely by DFT, which in a few left the potential's cell as it was.", "The states at the Fermi level are averaged over about 0.1 eV.", "A label such as K1 counts that element's sites, in the structure's order.", "The formation energy is relative to bcc K, bcc Na, trigonal Te and O₂ molecules.", "Our list of phases has no other structure of this formula, so none was compared.", "Without a U, r²SCAN can turn an insulating oxide or halide with moments into a metal.", "r²SCAN can give a metal moments that are too large, or that the real one lacks, and can choose the wrong order."], "caution": "Some of these results are doubtful; see the notes after them.", "structure": {"cell": {"a": 5.919, "b": 10.217, "c": 6.231, "beta": 108.3}, "sites": [["K", "2a", 0, 0, 0], ["K", "4g", 0, 0.3173, 0], ["Na", "4h", 0, 0.1676, 0.5], ["Te", "2d", 0, 0.5, 0.5], ["O", "4i", 0.2952, 0, 0.6912], ["O", "8j", 0.1981, 0.3641, 0.6856]], "relaxed_in": "r²SCAN", "before_relaxation": {"source": "a calculated one from the Alexandria database", "space_group": "C2/m", "cell": {"a": 6.054, "b": 10.402, "c": 6.333, "beta": 108.74}, "sites": [["K", "2a", 0, 0, 0], ["K", "4g", 0, 0.3221, 0], ["Na", "4h", 0, 0.1663, 0.5], ["Te", "2d", 0, 0.5, 0.5], ["O", "4i", 0.2964, 0, 0.6888], ["O", "8j", 0.1975, 0.3645, 0.6869]]}}, "values": {"formation_energy_eV_per_atom": -1.521, "energy_above_hull_meV_per_atom": 51, "cohesive_energy_eV_per_atom": 3.52, "band_gap_eV": 0.0, "states_at_fermi_level_per_eV_per_atom": 0.81, "unenhanced_sommerfeld_coefficient_mJ_per_K2_per_mol_of_atoms": 1.91, "density_g_per_cm3": 3.59, "volume_Å3_per_atom": 14.91, "magnetic_order": "ferromagnetic", "kind_of_order_is_decided_in_this_method": false, "net_moment_μB_per_formula_unit": 1.0, "formation_energy_with_spin_orbit_eV_per_atom": -1.515, "band_gap_with_spin_orbit_eV": 0.0, "states_at_fermi_level_with_spin_orbit_per_eV_per_atom": 0.81, "dimensions_of_bonding": 3, "is_polar": false, "nearest_neighbours_Å": {"Te–O": 1.95, "Na–O": 2.43, "K–O": 2.6}, "neighbours": {"K1": "6 O (4 at 2.60 and 2 at 2.98 Å)", "K2": "6 O (2 at 2.62, 2 at 2.68 and 2 at 2.88 Å)", "Na": "6 O (2 at 2.43, 2 at 2.44 and 2 at 2.47 Å)", "Te": "6 O at 1.95 Å [TeO₆ octahedron]", "O1": "1 Te at 1.95 Å, 2 Na at 2.47 Å and 3 K (2 at 2.68 and 1 at 2.98 Å)", "O2": "1 Te at 1.95 Å, 2 Na at 2.43 and 2.44 Å and 3 K (1 at 2.60, 1 at 2.62 and 1 at 2.88 Å)"}, "shortest_distances_of_other_pairs_Å": {"K–K": 3.24, "Na–Na": 3.41, "K–Na": 3.47}, "lowest_mixture_of_other_formulas": [{"formula": "K4TeO5", "space_group": "I4", "share_of_atoms": 0.312, "formation_energy_eV_per_atom": -1.6, "structure_is_from": "OQMD"}, {"formula": "Na4TeO5", "space_group": "P-1", "share_of_atoms": 0.312, "formation_energy_eV_per_atom": -1.699, "structure_is_from": "the Materials Project"}, {"formula": "K4Na2TeO6", "space_group": "P2_1/c", "share_of_atoms": 0.271, "formation_energy_eV_per_atom": -1.598, "structure_is_from": "the Materials Project"}, {"formula": "K4(O2)3", "space_group": "R3c", "share_of_atoms": 0.104, "formation_energy_eV_per_atom": -1.043, "structure_is_by_analogy": true}], "energy_above_that_mixture_meV_per_atom": 51}, "notes_on_the_results": {"notes": ["Through its 6 O, Na shares edges with 3 Na and 3 Te. Through its 6 O, Te shares edges with 6 Na. That count leaves out K.", "The magnetic order is undecided, since the lowest states are too close to rank with confidence.", "Its Fermi level lies about 0.1 eV below a gap of about 3.2 eV, with 1 hole between them for every 12 atoms."]}, "run_times": {"relaxation_and_ground_state": ["The learned potential PET-MAD, first guess at the structure, which DFT may not use (12 atoms): 16 s on 4 vCPUs (AMD EPYC).", "r²SCAN single point, 7 runs (12 atoms): from 11 s (96 k-points, light settings) to 35 s (96 k-points, spin-polarised, light settings) on 4 vCPUs (Intel Xeon), summing to 2.7 min.", "r²SCAN single point, 14 runs (spin-polarised): from 4 s (24 atoms, 48 k-points, light settings) to 48 s (12 atoms, 576 k-points) on 16 vCPUs, summing to 4.3 min.", "r²SCAN relaxation (12 atoms, 240 k-points, spin-polarised, 5 steps): 29 s on 16 vCPUs (Intel Xeon).", "r²SCAN single point with band energies, 2 runs (12 atoms, 576 k-points, spin-polarised): 12 s (bands at 20 k-points) and 59 s (bands at 366 k-points) on 16 vCPUs.", "r²SCAN single point with density of states (12 atoms, 5×5×5 k-mesh, 10×10×10 k-mesh for the density of states, spin-polarised): 23 s on 16 vCPUs (Intel Xeon).", "r²SCAN+SOC single point with density of states (12 atoms, 5×5×5 k-mesh, 10×10×10 k-mesh for the density of states): 85 s on 16 vCPUs (Intel Xeon).", "Together these used 2.3 vCPU-hours."]}}